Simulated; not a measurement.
{"formula": "La2Ni4SnGe3", "space_group": "P-4m2", "property": "electric field gradients and quadrupole couplings", "method": {"name": "r²SCAN", "program": "our DFT code", "known_error": "In our tests on 74 crystals, 83 quadrupole couplings of various elements lay typically 10% from the measured ones, and within 25% four times in five, though small ones can be far off."}, "notes": ["The gradients are for atoms at rest. Vzz is the tensor's principal value of largest size. A coupling is the size of eQVzz/h, for the isotope's tabulated quadrupole moment Q (Stone, IAEA, INDC(NDS)-0833, 2021). A site's number counts its element's sites in the structure's order.", "Spin–orbit coupling is left out, which can move the gradients at and beside Sn. In our tests it moved some heavy elements' by next to nothing, and Bi's in Bi₂Se₃ by over half."], "caution": "Some of these results are doubtful; see the notes after them.", "values": {"sites": {"La": {"Vzz_1e21_V_per_m2": 5.19, "asymmetry": 0.32, "Vzz_axis": "along c (towards a neighbouring Ge)", "isotope": "139La", "quadrupole_coupling_size_MHz": 25.9, "highest_NQR_line_MHz": 5.48}, "Ni1": {"Vzz_1e21_V_per_m2": 0.86, "asymmetry": 0.0, "isotope": "61Ni", "quadrupole_coupling_size_MHz": 3.36, "highest_NQR_line_MHz": 1.68}, "Ni2": {"Vzz_1e21_V_per_m2": 0.67, "asymmetry": 0.0, "isotope": "61Ni", "quadrupole_coupling_size_MHz": 2.62, "highest_NQR_line_MHz": 1.31}, "Ni3": {"Vzz_1e21_V_per_m2": -1.64, "asymmetry": 0.42, "isotope": "61Ni", "quadrupole_coupling_size_MHz": 6.43, "highest_NQR_line_MHz": 3.31}, "Sn": {"Vzz_1e21_V_per_m2": -17.5, "asymmetry": 0.0}, "Ge1": {"Vzz_1e21_V_per_m2": -9.64, "asymmetry": 0.0, "isotope": "73Ge", "quadrupole_coupling_size_MHz": 45.7, "highest_NQR_line_MHz": 7.61}, "Ge2": {"Vzz_1e21_V_per_m2": 0.42, "asymmetry": 0.24, "isotope": "73Ge", "quadrupole_coupling_size_MHz": 1.98, "highest_NQR_line_MHz": 0.328}}}, "structure": {"cell": {"a": 4.247, "c": 9.886}, "sites": [["La", "2g", 0, 0.5, 0.2382], ["Ni", "1a", 0, 0, 0], ["Ni", "1b", 0.5, 0.5, 0], ["Ni", "2g", 0, 0.5, 0.637], ["Sn", "1c", 0.5, 0.5, 0.5], ["Ge", "1d", 0, 0, 0.5], ["Ge", "2g", 0, 0.5, 0.8808]], "relaxed_in": "r²SCAN", "starting_structure": "a calculated one from the Alexandria database"}, "ground_state": {"method": "r²SCAN", "program": "our DFT code", "energy_above_hull_meV_per_atom": 16, "magnetic_order": "none"}, "notes_on_the_results": {"notes": ["The gradient at Ni1, Ni2 and Ni3 is less sure than the known error says. In our repeats of gradients over 0.3 × 10²¹ V/m² that passed our other checks, our DFT code's and VASP's sizes differed by over a quarter at 17 of 48 sites of Ni and 12 of 44 of Ir, against 4% of all others.", "At Ni1, Ni2, Ni3, Sn, Ge1 and Ge2, a coarser mesh of k-points may change the gradient by up to a quarter, or by 0.04 × 10²¹ V/m² where it is small."]}, "run_times": {"this_property": ["Our DFT code, r²SCAN single point with electric field gradients (10 atoms, 2,250 k-points): 48 s on 16 vCPUs (AMD EPYC).", "Our DFT code, r²SCAN single point with electric field gradients (10 atoms, 1,024 k-points): 2.3 min on 4 vCPUs (Intel Xeon).", "Together these used 22 vCPU-minutes."]}}